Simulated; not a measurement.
{"formula": "Pd3InSn2", "space_group": "P2_1/m", "property": "electric field gradients and quadrupole couplings", "method": {"name": "r²SCAN", "program": "our DFT code", "known_error": "In our tests on 74 crystals, 83 quadrupole couplings of various elements lay typically 10% from the measured ones, and within 25% four times in five, though small ones can be far off."}, "notes": ["The gradients are for atoms at rest. Vzz is the tensor's principal value of largest size. A coupling is the size of eQVzz/h, for the isotope's tabulated quadrupole moment Q (Stone, IAEA, INDC(NDS)-0833, 2021). A site's number counts its element's sites in the structure's order.", "Spin–orbit coupling is left out, which can move the gradients at and beside In and Sn. In our tests it moved some heavy elements' by next to nothing, and Bi's in Bi₂Se₃ by over half."], "caution": "Some of these results are doubtful; see the notes after them.", "values": {"sites": {"Pd1": {"Vzz_1e21_V_per_m2": -4.1, "asymmetry": 0.32, "isotope": "105Pd", "quadrupole_coupling_size_MHz": 65.4, "highest_NQR_line_MHz": 19.2}, "Pd2": {"Vzz_1e21_V_per_m2": -9.24, "asymmetry": 0.0, "isotope": "105Pd", "quadrupole_coupling_size_MHz": 147, "highest_NQR_line_MHz": 44.2}, "Pd3": {"Vzz_1e21_V_per_m2": -4.63, "asymmetry": 0.21, "isotope": "105Pd", "quadrupole_coupling_size_MHz": 73.9, "highest_NQR_line_MHz": 22.0}, "In": {"Vzz_1e21_V_per_m2": 8.82, "asymmetry": 0.21, "Vzz_axis": "at 63° to its shortest bond (to Pd)", "isotope": "115In", "quadrupole_coupling_size_MHz": 165, "highest_NQR_line_MHz": 27.4}, "Sn1": {"Vzz_1e21_V_per_m2": 26.7, "asymmetry": 0.01}, "Sn2": {"Vzz_1e21_V_per_m2": 12.9, "asymmetry": 0.1}}}, "structure": {"cell": {"a": 7.461, "b": 4.313, "c": 7.731, "beta": 108.77}, "sites": [["Pd", "2e", 0.1176, 0.25, 0.1227], ["Pd", "2e", 0.2437, 0.25, 0.4984], ["Pd", "2e", 0.3679, 0.25, 0.8744], ["In", "2e", 0.5283, 0.25, 0.3338], ["Sn", "2e", 0.7406, 0.25, 0.9856], ["Sn", "2e", 0.9752, 0.25, 0.6766]], "relaxed_in": "r²SCAN", "starting_structure": "a calculated one from the Alexandria database"}, "ground_state": {"method": "r²SCAN", "program": "our DFT code", "energy_above_hull_meV_per_atom": 75, "magnetic_order": "none"}, "notes_on_the_results": {"notes": ["By Löwdin's projections, In's p orbital along the axis of Vzz holds 0.58 electrons, and the two across it 0.68 each on average. These counts move charge from anions to cations, so they compare only between sites with like neighbours, and to about 0.03 electron. In our tests an imbalance of under 0.2 electron followed the gradient poorly.", "The gradient at Pd1, Pd2 and Pd3 is what is left of large parts that cancel. In our repeats of gradients over 0.3 × 10²¹ V/m² that passed our other checks, our DFT code's and VASP's sizes differed by over a quarter at 3 of 36 sites of Pd and 12 of 55 of Pt.", "At Pd1, Pd2, Pd3, Sn1 and Sn2, a coarser mesh of k-points may change the gradient by up to a quarter, or by 0.04 × 10²¹ V/m² where it is small.", "The remaining notes are on the crystal's structure and ground state.", "Another structure of this formula, one from Alexandria in space group Cmcm, lies 40 meV per atom below the crystal."]}, "run_times": {"this_property": ["Our DFT code, r²SCAN single point with electric field gradients, 2 runs (12 atoms): 24 s (384 k-points) and 29 s (864 k-points) on 16 vCPUs (Intel Xeon).", "Our DFT code, r²SCAN single point (12 atoms, 384 k-points): 46 s on 16 vCPUs (Intel Xeon).", "Together these used 26 vCPU-minutes."]}}